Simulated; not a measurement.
{"formula": "B4P2Br4", "space_group": "P2_1/c", "property": "relaxed structure and formation energy", "method": {"name": "r²SCAN+rVV10", "program": "dft", "known_error": "On crystals of molecules or chains in our tests, it missed measured formation enthalpies by 0.07 eV per atom and volumes by 3% on average. Its competing phases and elements may have used any of our builds. Put on one zero, their energies agreed within 0.13 meV per atom in nine of ten, but about one magnetic run in fifty ended in another state."}, "notes": ["A learned potential took the relaxation's first steps, and DFT finished it. No distortion of lower symmetry was looked for, except any that an order of spins or orbitals brings, so the crystal may be unstable against one.", "The hull is built from a list of measured and predicted phases of these elements, in the same method. Most of those were relaxed by a learned potential and then loosely by DFT, which in a few left the potential's cell as it was.", "The cohesive energy is relative to free atoms, and not to free molecules.", "A label such as B1 counts that element's sites, in the structure's order.", "Our list of phases has no other structure of this formula, so none was compared.", "In a crystal of molecules, the gap in r²SCAN+rVV10 was typically 35 to 45% narrower than by G₀W₀ in our tests."], "values": {"formation_energy_eV_per_atom": -0.255, "energy_above_hull_meV_per_atom": 256, "cohesive_energy_eV_per_atom": 4.08, "band_gap_eV": 3.57, "gap_is_direct": false, "least_direct_gap_eV": 3.6, "density_g_per_cm3": 2.9, "volume_Å3_per_atom": 24.31, "magnetic_order": "none", "dimensions_of_bonding": 0, "is_polar": false, "nearest_neighbours_Å": {"B–B": 1.68, "B–Br": 1.91, "B–P": 1.99}, "neighbours": {"B1 and B3": "2 B at 1.73 to 1.75 Å, 1 Br at 1.91 Å and 2 P at 2.00 to 2.02 Å", "B2 and B4": "3 B at 1.68 to 1.75 Å, 1 Br at 1.91 Å and 1 P at 1.99 to 2.00 Å", "P1 and P2": "3 B at 1.99 to 2.02 Å and 1 P at 2.24 Å", "Br1, Br2, Br3 and Br4": "1 B at 1.91 Å"}, "lowest_mixture_of_other_formulas": [{"formula": "BBr3", "space_group": "P6_3/m", "share_of_atoms": 0.533, "formation_energy_eV_per_atom": -0.555, "structure_is_from": "the Materials Project"}, {"formula": "BP", "space_group": "F-43m", "share_of_atoms": 0.373, "formation_energy_eV_per_atom": -0.495, "structure_is_from": "the Materials Project"}, {"formula": "B6P", "space_group": "R-3m", "share_of_atoms": 0.093, "formation_energy_eV_per_atom": -0.326, "structure_is_from": "the Materials Project"}], "energy_above_that_mixture_meV_per_atom": 256}, "structure": {"cell": {"a": 8.022, "b": 12.389, "c": 12.578, "beta": 128.93}, "sites": [["B", "4e", 0.0176, 0.1932, 0.1447], ["B", "4e", 0.0678, 0.1746, 0.3001], ["B", "4e", 0.2636, 0.2266, 0.8798], ["B", "4e", 0.2729, 0.1639, 0.2961], ["P", "4e", 0.0329, 0.6784, 0.7808], ["P", "4e", 0.2429, 0.1911, 0.7164], ["Br", "4e", 0.0421, 0.5851, 0.1326], ["Br", "4e", 0.1664, 0.6302, 0.5335], ["Br", "4e", 0.4479, 0.1697, 0.0612], ["Br", "4e", 0.4811, 0.0546, 0.351]], "relaxed_in": "r²SCAN+rVV10", "before_relaxation": {"source": "a calculated one from the Materials Cloud three-dimensional crystals database, as copied in the data set Massive Atomic Diversity", "space_group": "P2_1/c", "cell": {"a": 8.162, "b": 13.027, "c": 12.564, "beta": 130.18}, "sites": [["B", "4e", 0.0078, 0.189, 0.137], ["B", "4e", 0.062, 0.1665, 0.294], ["B", "4e", 0.2531, 0.2367, 0.8782], ["B", "4e", 0.2667, 0.163, 0.292], ["P", "4e", 0.0478, 0.693, 0.7857], ["P", "4e", 0.2256, 0.1971, 0.7124], ["Br", "4e", 0.0412, 0.573, 0.1432], ["Br", "4e", 0.1776, 0.6308, 0.5459], ["Br", "4e", 0.4407, 0.1841, 0.0642], ["Br", "4e", 0.4833, 0.0642, 0.3506]]}}, "notes_on_the_results": {"notes": ["Through their 2 P and 1 Br, B1 and B3 each share an edge with 1 B, and corners with 2 B (B–P–B 51 to 52°). Through their 1 P and 1 Br, B2 and B4 each share corners with 2 B (B–P–B 51 to 52°).", "The strongest bonds, judged by their lengths, form separate B₄P₂Br₄ groups, and the shortest contact between those is Br–Br at 3.59 Å.", "The formation energy is relative to α-rhombohedral B, black P (measured enthalpies usually start from red P or else from white P, which lies higher) and solid Br₂.", "No moments survive from a start with parallel spins.", "The band gap is indirect, from the zone-boundary point k = (0.5, 0.5, 0) to the zone-boundary point k = (0.5, 0, 0). At their nearest, the two edges' k-points lie 0.25 Å⁻¹ apart. The least direct gap lies at the zone-boundary point k = (0.5, 0, 0). Here k is in the reciprocal axes of the conventional cell."]}, "run_times": {"relaxation_and_ground_state": ["The learned potential PET-MAD, first guess at the structure, which DFT may not use (40 atoms): 10 s on 4 vCPUs (AMD EPYC).", "r²SCAN+rVV10 single point (40 atoms, 12 k-points, spin-polarised): 10 s on 16 vCPUs (AMD EPYC).", "r²SCAN+rVV10 relaxation, 2 runs (40 atoms): 26 s (54 k-points, 2 steps) and 40 s (12 k-points, 8 steps) on 16 vCPUs (Intel Xeon).", "r²SCAN+rVV10 single point with band energies, 2 runs (40 atoms, 12 k-points): 25 s (bands at 37 k-points) and 29 s (bands at 50 k-points) on 16 vCPUs (Intel Xeon).", "Together these used 35 vCPU-minutes."]}}